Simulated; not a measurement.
{"fragment": "CH3NHCH2", "formula": "C2H6N", "face": "CoAl(110)", "about": "Part of a network of reactions for the thermal atomic layer deposition of CoAl on itself. The slab was cut from the crystal at rev-vdW-DF2's lattice (a = 2.839 Å), and is 6.2 Å thick, with its lowest 50% of atoms held and Al and Co outermost. It's the face that NiAl and RhAl have lowest in rev-vdW-DF2, and its surface energy is 5% above that of CoAl's own lowest, (210), at the middle of the film's range of chemical potentials. In rev-vdW-DF2's tests of this slab with Cl, CO and an adatom, a finer k-mesh than the energies' moved an energy of adsorption by up to 0.02 eV (0.8%), a wider cell (where the site was the same) by 0.006 eV (0.3%), and more held layers by 0.04 eV (1.9%), where the percentages are of those energies' mean size. The clean slab has no moment in rev-vdW-DF2, but r²SCAN+rVV10 has a magnetic state that is 41 meV an atom lower, which isn't used.", "method": "Plane-wave PAW DFT. rev-vdW-DF2 made the structures and vibrations, from starts that learned potentials proposed, and r²SCAN+rVV10, optB88-vdW and RPBE are single points on those structures. optB88-vdW is close kin to rev-vdW-DF2, so their agreement shows little, and RPBE has no dispersion, so it binds large fragments too weakly. A star marks what is adsorbed. Each fragment is alone in its cell on a clean face, where a film that grows is crowded and rough. Energies are electronic, with no zero-point energy unless they say so. The slab is Al32Co32, with its lowest 32 atoms held, in a cell of 0.91 nm² by 22.5 Å, with a dipole correction. Its k-mesh is 2×2 shifted for structures and 3×3 shifted for energies, which are extrapolated from a Gaussian smearing of 0.2 eV. Each energy had a search for lower electronic states. rev-vdW-DF2's also tested for a magnet, and the other methods have spin only where it found one. Free molecules and solids were relaxed in rev-vdW-DF2 too, in cells and meshes of their own, and each method has one cutoff for them and the slab. Atoms count as bonded within 1.22 times the sum of their covalent radii plus 0.1 Å, and hollows of different stacking aren't told apart. Wavenumbers are with the slab held still, so by the reduced mass the stretch of a bond to one of its atoms is too low, by up to about half where that atom is much the lighter.", "search": "The learned potential PET-MAD relaxed 112 starts, which were made by docking it at random sites. It then tried 64 changes to the lowest. Another learned potential relaxed 144 more starts. DFT relaxed 5 of the proposed structures.", "known_errors": ["Against 9 binding energies of H, O and small molecules on Ru, Rh and Ir, derived from measurements, the mean absolute error was 0.33 eV (29% of the mean size) in rev-vdW-DF2, 0.49 (43%) in r²SCAN+rVV10, 0.33 (29%) in optB88-vdW and 0.29 (25%) in RPBE. In rev-vdW-DF2, all of them were too strong. RPBE's error is mostly that of NH₃ and two alkanes, which it binds too weakly or not at all. In rev-vdW-DF2, 7 differences between them of over 0.2 eV (0.61 on average) were 25% off, and 100% had the right sign. So rev-vdW-DF2 missed our pass mark (0.2 eV and 25%, with differences under 50% off and 85% right in sign). Trends between faces are barely tested. No measured case had a halogen, a precursor or a large ligand, or was on Mo or a compound.", "A random 75 early fragments were searched again, about three times as hard and from another seed. In rev-vdW-DF2 that found a state over 0.1 eV lower (3% of a mean formation energy) in 6 of them, by at most 0.8 eV. The larger ones among them had had about 50 to 65 starts on PET-MAD, where later ones have 112."], "formation_energy_eV": {"reaction": "2 CH4(g) + NH3(g) → CH3NHCH2* + 2.5 H2(g)", "rev-vdW-DF2": 1.17, "r²SCAN+rVV10": 1.25, "optB88-vdW": 1.22, "RPBE": 2.38, "range": "1.21 eV, 80% of their mean size (0.08 eV without RPBE)", "signs": "agree"}, "in_rev-vdW-DF2": {"bonded": "C to 1 Al and 2 Co; H to 1 Co; N to 1 Al", "bonds_to_the_slab_Å": {"C1–Co(s)": [2.03, 2.18], "C1–Al(s)": [2.44], "H3–Co(s)": [1.73], "N4–Al(s)": [2.03]}, "own_bonds_Å": {"C1–H2": 1.1, "C1–H3": 1.18, "C1–N4": 1.5, "N4–H5": 1.03, "N4–C6": 1.48, "C6–H7": 1.1, "C6–H8": 1.1, "C6–H9": 1.1}, "bader_charge_e": -0.53, "bader_charges_e": {"C1": -0.11, "H2": 0.03, "H3": -0.03, "N4": -1.14, "H5": 0.36, "C6": 0.3, "H7": 0.03, "H8": 0.02, "H9": 0.01}, "work_function_eV": {"clean": 5.0, "with_it": 3.98}, "d_band_centre_of_the_bonded_atoms_when_clean_eV": -0.72, "largest_move_of_a_slab_atom_Å": 0.19, "poses_and_their_eV_above_it_on_the_structures_mesh": [["C to 1 Al and 2 Co; H to 1 Co; N to 1 Al", 0.0], ["C to 1 Co; N to 1 Co", 0.05], ["C to 1 Co; N to 1 Al", 0.11], ["C to 1 Al and 2 Co; H to 1 Co; N to 1 Co", 0.15]], "structure_Å": "C1 0.00 0.00 1.54; H2 0.35 -0.72 2.30; H3 0.88 0.79 1.60; N4 -1.18 0.78 2.04; H5 -1.91 0.11 2.33; C6 -0.93 1.74 3.13; H7 -1.87 2.27 3.37; H8 -0.20 2.49 2.78; H9 -0.54 1.24 4.02; Al(s) -1.55 1.20 0.09; Co(s) 1.01 0.99 -0.11; Co(s) -0.48 -1.11 -0.09"}, "run_times": ["a search for a fragment's poses with the learned potential PET-MAD (73 atoms): 422 s on 16 vCPUs (AMD EPYC).", "relaxations with a learned potential, and not DFT (73 atoms): 18 s on one shared H100.", "rev-vdW-DF2 relaxation of a slab, 6 runs (64 to 73 atoms): 17 to 222 s each on 16 vCPUs (AMD EPYC).", "rev-vdW-DF2 single point on a slab, with a search for lower electronic states, 4 runs (64 to 73 atoms): 11 to 423 s each on 16 vCPUs (AMD EPYC).", "r²SCAN+rVV10 single point on a slab, with a search for lower electronic states, 2 runs (64 to 73 atoms): 62 to 92 s each on 16 vCPUs (AMD EPYC).", "optB88-vdW single point on a slab, with a search for lower electronic states, 2 runs (64 to 73 atoms): 23 to 35 s each on 16 vCPUs (AMD EPYC).", "RPBE single point on a slab, with a search for lower electronic states, 2 runs (64 to 73 atoms): 15 to 35 s each on 16 vCPUs (AMD EPYC).", "rev-vdW-DF2 force constants of an adsorbate by finite differences in the DFT code, 2 runs (73 atoms): 338 to 346 s each on 16 vCPUs (AMD EPYC)."]}